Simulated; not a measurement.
{"formula": "Rh6CuGa5", "space_group": "Cmmm", "property": "relaxed structure and formation energy", "method": {"name": "r²SCAN", "program": "dft", "known_error": "On alloys and other crystals with few anions or none in our tests, it missed measured formation enthalpies by 0.05 eV per atom and volumes by 1.5% on average. Its competing phases and elements may have used any of our builds. Put on one zero, their energies agreed within 0.13 meV per atom in nine of ten, but about one magnetic run in fifty ended in another state."}, "notes": ["A learned potential took the relaxation's first steps, and DFT finished it. No distortion of lower symmetry was looked for, except any that an order of spins or orbitals brings, so the crystal may be unstable against one.", "The hull is built from a list of measured and predicted phases of these elements, in the same method. Most of those were relaxed by a learned potential and then loosely by DFT, which in a few left the potential's cell as it was.", "In our tests the cohesive energies of 22 transition metals missed by 0.4 eV per atom on average, and a compound carries its elements' errors in proportion.", "The states at the Fermi level are averaged over about 0.1 eV.", "A label such as Rh1 counts that element's sites, in the structure's order.", "The formation energy is relative to fcc Rh, fcc Cu and α-Ga.", "Our list of phases has no other structure of this formula, so none was compared."], "values": {"formation_energy_eV_per_atom": -0.674, "energy_above_hull_meV_per_atom": 0, "cohesive_energy_eV_per_atom": 4.9, "band_gap_eV": 0.0, "states_at_fermi_level_per_eV_per_atom": 0.24, "unenhanced_sommerfeld_coefficient_mJ_per_K2_per_mol_of_atoms": 0.57, "density_g_per_cm3": 10.68, "volume_Å3_per_atom": 13.34, "magnetic_order": "none", "dimensions_of_bonding": 3, "is_polar": false, "nearest_neighbours_Å": {"Rh–Ga": 2.55, "Rh–Cu": 2.61}, "neighbours": {"Rh1": "6 Ga (2 at 2.55 and 4 at 2.57 Å), 2 Cu at 2.61 Å and 6 Rh (1 at 2.92, 4 at 3.01 and 1 at 3.07 Å)", "Rh2": "7 Ga at 2.56 to 2.63 Å, 1 Cu at 2.61 Å and 6 Rh (2 at 2.95, 2 at 2.99 and 2 at 3.01 Å)", "Cu": "8 Rh at 2.61 Å and 6 Ga (4 at 2.93 and 2 at 2.99 Å)", "Ga1": "8 Rh (4 at 2.57 and 4 at 2.61 Å), 2 Cu at 2.99 Å and 4 Ga at 2.99 Å", "Ga2": "8 Rh (2 at 2.55, 4 at 2.59 and 2 at 2.63 Å), 2 Cu at 2.93 Å and 2 Ga at 2.99 Å", "Ga3": "8 Rh (2 at 2.56, 2 at 2.57 and 4 at 2.59 Å) and 6 Ga (2 at 2.98 and 4 at 2.99 Å)"}, "lowest_mixture_of_other_formulas": [{"formula": "Rh4CuGa3", "space_group": "R-3m", "share_of_atoms": 0.667, "formation_energy_eV_per_atom": -0.626, "structure_is_by_analogy": true}, {"formula": "RhGa", "space_group": "Pm-3m", "share_of_atoms": 0.333, "formation_energy_eV_per_atom": -0.727, "structure_is_from": "the Materials Project"}], "energy_above_that_mixture_meV_per_atom": -14}, "structure": {"cell": {"a": 4.221, "b": 12.68, "c": 5.982}, "sites": [["Rh", "4k", 0, 0, 0.2564], ["Rh", "8n", 0, 0.331, 0.2499], ["Cu", "2b", 0.5, 0, 0], ["Ga", "2c", 0.5, 0, 0.5], ["Ga", "4i", 0, 0.1605, 0], ["Ga", "4j", 0, 0.1672, 0.5]], "relaxed_in": "r²SCAN", "before_relaxation": {"source": "a calculated one from the Alexandria database", "space_group": "Cmmm", "cell": {"a": 4.275, "b": 12.849, "c": 6.053}, "sites": [["Rh", "4k", 0, 0, 0.2566], ["Rh", "8n", 0, 0.3307, 0.2499], ["Cu", "2b", 0.5, 0, 0], ["Ga", "2c", 0.5, 0, 0.5], ["Ga", "4i", 0, 0.1601, 0], ["Ga", "4j", 0, 0.167, 0.5]]}}, "notes_on_the_results": {"notes": ["The relaxed crystal is itself among the listed phases, one from Alexandria.", "No lower state came from starting with parallel spins."]}, "run_times": {"relaxation_and_ground_state": ["The learned potential PET-MAD, first guess at the structure, which DFT may not use (12 atoms): 12 s on 4 vCPUs (Intel Xeon).", "r²SCAN single point, 5 runs (12 atoms): from 9 s (72 k-points, spin-polarised) to 22 s (192 k-points, spin-polarised, light settings) on 4 vCPUs, summing to 77 s.", "r²SCAN relaxation (12 atoms, 270 k-points, 4 steps): 3 s on one H100 GPU.", "r²SCAN single point with band energies (12 atoms, 320 k-points, bands at 244 k-points): 21 s on 4 vCPUs (AMD EPYC 9R45).", "Together these used 7.3 vCPU-minutes and 3 s of an H100."]}}